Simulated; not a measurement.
{"formula": "SrCoNb2N4", "space_group": "Cmcm", "property": "relaxed structure and formation energy", "method": {"name": "r²SCAN", "program": "dft", "known_error": "On magnetic metals in our tests, it missed measured formation enthalpies by 0.08 eV per atom and volumes by 2% on average. Its competing phases and elements may have used any of our builds. Put on one zero, their energies agreed within 0.13 meV per atom in nine of ten, but about one magnetic run in fifty ended in another state."}, "notes": ["A learned potential took the relaxation's first steps, and DFT finished it. No distortion of lower symmetry was looked for, except any that an order of spins or orbitals brings, so the crystal may be unstable against one.", "The hull is built from a list of measured and predicted phases of these elements, in the same method. Most of those were relaxed by a learned potential and then loosely by DFT, which in a few left the potential's cell as it was.", "In our tests the cohesive energies of 22 transition metals missed by 0.4 eV per atom on average, and a compound carries its elements' errors in proportion.", "A label such as N1 counts that element's sites, in the structure's order.", "Our list of phases has no other structure of this formula, so none was compared.", "r²SCAN can give a metal moments that are too large, or that the real one lacks, and can choose the wrong order.", "r²SCAN puts the magnetic metals Cr, Fe and Co too low in energy beside many of their compounds, so this crystal's energy above the hull may be too high."], "caution": "Some of these results are doubtful; see the notes after them.", "structure": {"cell": {"a": 3.187, "b": 10.842, "c": 10.862}, "sites": [["Sr", "4c", 0, 0.1043, 0.25], ["Co", "4c", 0, 0.8359, 0.25], ["Nb", "8f", 0, 0.3684, 0.0516], ["N", "4a", 0, 0, 0], ["N", "4c", 0, 0.4299, 0.25], ["N", "8f", 0, 0.2679, 0.6059]], "relaxed_in": "r²SCAN", "before_relaxation": {"source": "a calculated one from the Alexandria database", "space_group": "Cmcm", "cell": {"a": 3.191, "b": 10.931, "c": 10.92}, "sites": [["Sr", "4c", 0, 0.105, 0.25], ["Co", "4c", 0, 0.8381, 0.25], ["Nb", "8f", 0, 0.3682, 0.0526], ["N", "4a", 0, 0, 0], ["N", "4c", 0, 0.4278, 0.25], ["N", "8f", 0, 0.2674, 0.6087]]}}, "values": {"formation_energy_eV_per_atom": -0.975, "energy_above_hull_meV_per_atom": 47, "cohesive_energy_eV_per_atom": 5.79, "band_gap_eV": 0.0, "states_at_fermi_level_per_eV_per_atom": 0.11, "unenhanced_sommerfeld_coefficient_mJ_per_K2_per_mol_of_atoms": 0.26, "density_g_per_cm3": 6.87, "volume_Å3_per_atom": 11.73, "magnetic_order": "antiferromagnetic", "kind_of_order_is_decided_in_this_method": true, "net_moment_μB_per_formula_unit": 0.0, "dimensions_of_bonding": 3, "is_polar": false, "nearest_neighbours_Å": {"Co–N": 1.89, "Nb–N": 2.03, "Sr–N": 2.47}, "neighbours": {"Sr": "8 N (2 at 2.47, 4 at 2.63 and 2 at 2.94 Å) and 3 Co (1 at 2.91 and 2 at 2.97 Å) [1 more N at 3.53 Å]", "Co": "4 N (2 at 1.89 and 2 at 1.93 Å) and 4 Nb at 2.70 Å [CoN₄ tetrahedron, angles 108 to 115°]", "Nb": "6 N at 2.03 to 2.26 Å, 2 Co at 2.70 Å and 5 Nb (1 at 3.07, 2 at 3.19 and 2 at 3.22 Å) [NbN₆ octahedron, uneven bonds, angles 82 to 98°]", "N1": "4 Nb at 2.21 Å and 2 Sr at 2.94 Å", "N2": "2 Co at 1.89 Å (115° apart), 2 Nb at 2.26 Å and 2 Sr at 2.47 Å", "N3": "1 Co at 1.93 Å, 3 Nb (1 at 2.03 and 2 at 2.25 Å) and 2 Sr at 2.63 Å"}, "shortest_distances_of_other_pairs_Å": {"Sr–Sr": 3.19, "Co–Co": 3.19, "Sr–Nb": 3.58}, "lowest_mixture_of_other_formulas": [{"formula": "Nb3N5", "space_group": "Cmcm", "share_of_atoms": 0.5, "formation_energy_eV_per_atom": -1.075, "structure_is_from": "the Materials Project"}, {"formula": "Sr2NbN3", "space_group": "C2/c", "share_of_atoms": 0.375, "formation_energy_eV_per_atom": -1.292, "structure_is_from": "the Materials Project"}, {"formula": "Co", "share_of_atoms": 0.125}], "energy_above_that_mixture_meV_per_atom": 47}, "notes_on_the_results": {"notes": ["The states at the Fermi level are averaged over about 0.1 eV. Its bands overlap so little that this average may be what gives it most of them, so they and the Sommerfeld coefficient are only rough.", "Through its 8 N, Sr shares faces with 2 Sr, edges with 3 Co and 10 Nb, and corners with 2 Sr, 2 Co and 4 Nb. Through its 4 N, Co shares edges with 3 Sr and 4 Nb, and corners with 2 Sr, 2 Co (Co–N–Co 115°) and 2 Nb. Through its 6 N, Nb shares edges with 5 Sr, 2 Co and 5 Nb, and corners with 2 Sr, 1 Co and 3 Nb (Nb–N–Nb 146 to 180°).", "The formation energy is relative to fcc Sr (ferromagnetic in r²SCAN, unlike the real metal; the moments lower that metal by about 8 meV per Sr atom), ferromagnetic fcc Co (lower in r²SCAN than its usual form), bcc Nb and N₂ molecules.", "It has no gap, as the valence and conduction bands overlap, by at least 0.18 eV.", "Its bands, in r²SCAN, touch or overlap only slightly, and that functional can close a real gap."]}, "run_times": {"relaxation_and_ground_state": ["The learned potential PET-OMat, first guess at the structure, which DFT may not use (16 atoms): 10 s on 4 vCPUs (AMD EPYC).", "r²SCAN single point, 2 runs (16 atoms): 11 s (192 k-points, light settings) and 18 s (80 k-points, spin-polarised) on 4 vCPUs (AMD EPYC).", "r²SCAN single point, 19 runs (spin-polarised): from 7 s (16 atoms, 225 k-points, light settings) to 67 s (64 atoms, 48 k-points, light settings) on 16 vCPUs (AMD EPYC), summing to 7.6 min.", "r²SCAN relaxation, 5 runs: from 19 s (16 atoms, 192 k-points, 8 steps) to 94 s (32 atoms, 96 k-points, spin-polarised, 9 steps) on 16 vCPUs (AMD EPYC), summing to 3.4 min.", "r²SCAN single point with band energies, 4 runs (16 atoms, 576 k-points, spin-polarised): from 29 s (bands at 25 k-points) to 98 s (bands at 667 k-points) on 16 vCPUs (AMD EPYC), summing to 3.8 min.", "Together these used 4.0 vCPU-hours."]}}